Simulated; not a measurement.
{"formula": "Y2Hf2N3", "space_group": "C2/m", "property": "barrier to an atom's migration", "of": {"atom": "N", "mechanism": "vacancy", "path": "the easiest that leads in all three directions"}, "method": {"name": "r²SCAN in a supercell, on paths from nudged elastic bands in the learned potential PET-MAD", "program": "The DFT code, with UPET 0.3.1 and ASE 3.30 for the paths", "known_error": ""}, "notes": ["The barrier is the least energy, above the lowest form of one isolated vacancy, at which the hops that were found join into one network in three directions. The energy to make the vacancy, its binding to other defects, and zero-point motion are left out.", "The supercell has 56 atoms and repeats every 8.8 Å, with the crystal's lattice held. The vacancy is neutral, since the crystal is a metal.", "The potential's own figures and the size corrections come from structures that the learned potential PET-MAD relaxed and DFT didn't. The potential was trained on r²SCAN.", "Each energy has its own size correction, for the strain between the defect and its periodic copies, which the potential finds in a cell of 280 atoms.", "An element's sites are numbered in the order in which the structure lists them.", "The search follows a limited number of forms and hops, and can miss a lower path.", "Fixed settings of the search for hops, unless a run says otherwise: BFGS relaxes the defect's forms to 0.015 eV/Å or for 150 steps, whichever comes first. Each hop is first relaxed halfway along, in up to 5 of the roomiest ways past the atoms in between. Only hops that may bear on a barrier, and a few more, get a band, by one of those ways. Another way gets one only if its middle lies below that band's top, so a lower way can be missed. A band starts with 5 to 9 images between its ends, and has springs of 1 eV/Å² and the improved tangent. FIRE moves it to 0.3 eV/Å or for 25 steps, and then, with its top image climbing and looser limits for the others, to 0.04 eV/Å or for 80 steps. A band that passes a resting place is split there. A top image that hasn't settled is then moved on its own, by BFGS. A hop is given up if its ends relax to other places, if over 0.12 eV/Å is left on its top image, or if an atom jumps over 2.2 Å between images. In a larger cell BFGS relaxes each form and saddle to 0.01 eV/Å or for 110 steps, with a saddle kept from moving along its unstable mode, or along its band if none is found. It counts as lost there if its fastest atom's distance to one of its 4 nearest neighbours changes by over 0.3 Å. Any band still running 120 minutes into the search is stopped, and so is any relaxation at 180 minutes.", "Fixed settings of the denser bands in PET-MAD: up to 12 hops that still have no saddle, and may decide the easiest path or the barrier that was asked for, get such bands from two starts, and keep the lower. Those have 7 to 35 images between their ends, whatever number the run has set, and springs of 5 eV/Å². FIRE moves them whole for up to 250 steps, and only then do their top images climb, by BFGS. They are given up 220 minutes into the search, and in this potential the search's other two limits on time are 180 minutes longer than usual.", "Fixed settings of DFT's correction of a hop: it takes up to 10 quasi-Newton steps, which start from the potential's force constants and move no atom over 0.2 Å. They end once the next is predicted to change the energy by under 0.02 eV, or 0.06 after the last that is allowed, and that change is added. A saddle whose first forces reach 0.15 eV/Å (rms) is also tested by a step off it, if any step is left.", "The values leave out spin–orbit coupling."], "caution": "Some of these results are doubtful; see the notes after them.", "values": {"barrier_in_all_three_directions_eV": 3.52, "hops_calculated_in_DFT": [{"between": "N2 and N2", "length_Å": 3.18, "direction": "along ⟨011⟩", "saddle_above_the_lowest_form_eV": 3.1}, {"between": "N2 and N1", "length_Å": 3.29, "direction": "along ⟨121⟩", "saddle_above_the_lowest_form_eV": 3.5}, {"between": "N2 and N1", "length_Å": 3.61, "direction": "along [1 0 −1]", "saddle_above_the_lowest_form_eV": 3.52}, {"between": "N2 and N1", "length_Å": 4.94, "saddle_above_the_lowest_form_eV": 3.79}, {"between": "N2 and N2", "length_Å": 3.45, "direction": "along ⟨011⟩", "saddle_above_the_lowest_form_eV": 3.94}], "neighbours_of_the_moving_atom": {"at_the_limiting_saddle": "1 Hf at 1.94 Å and 2 Y at 2.14 Å", "nearest_other_atom_there": "Hf at 2.92 Å", "nearest_Hf_there_had_they_not_moved": "1.86 Å", "nearest_Hf_when_it_is_on_its_lattice_site": "2 at 2.18 Å"}, "size_correction_in_the_barrier_eV": -0.02, "by_the_learned_potential_alone": {"barrier_in_all_three_directions_eV": 3.5, "energies_along_the_limiting_hop_without_size_correction_eV": [0.0, 1.49, 3.08, 2.47, 1.44, 1.11, 1.43, 2.72, 3.52, 1.75, 0.21], "limiting_hop_bows_by_Å": 2.0}}, "structure": {"cell": {"a": 11.476, "b": 3.37, "c": 5.707, "beta": 106.08}, "sites": [["Y", "4i", 0.3819, 0, 0.1521], ["Hf", "4i", 0.1407, 0, 0.348], ["N", "2a", 0, 0, 0], ["N", "4i", 0.2521, 0, 0.7378]], "relaxed_in": "r²SCAN", "starting_structure": "a calculated one from the Alexandria database"}, "ground_state": {"method": "r²SCAN", "program": "dft", "energy_above_hull_meV_per_atom": 45, "magnetic_order": "none"}, "notes_on_the_results": {"notes": ["As the potential relaxes it, without DFT, the vacancy is lowest at N2. It is 0.21 eV higher at N1.", "As the potential relaxes it, the path of the 3.52 eV hop bows 2.0 Å, so there may be other ways between its ends, which weren't followed.", "In the potential, and before any correction for the cell's size, the limiting hop has a resting place on the way, 2.41 eV below the saddle.", "On the potential's vacancy and saddle, r²SCAN found forces of 0.20 eV/Å (rms). Relaxing them in r²SCAN moved atoms by up to 0.14 Å. That took 1 step for the vacancy and 1 step for the saddle.", "Of 8 candidate hops, the potential has a finished band for each. With no correction for the cell's size, it has the limiting hop's top at 3.52 eV. The lowest hops that this calculation left to the potential are one from N2 to N2, of 3.37 Å along b, with its top at 2.82 eV; one from N1 to N1, of 3.37 Å along b, at 3.53 eV; one from N2 to N1, of 4.40 Å in the ac plane, at 3.69 eV.", "The easiest path, which crosses the crystal along b, takes 2.90 eV, by a calculation that rests partly on structures which only the potential relaxed.", "The potential's own barrier is rough, as any over 3 eV is, since a potential learns few cells that are so squeezed.", "In the supercell the potential has 2.82 eV for the saddle that limits its own easiest path, and on the same structures, with no atom moved, a second potential, PET-OMat, has 2.76 eV."]}, "run_times": {"this_property": ["The learned potential PET-MAD, relaxations and nudged elastic bands for a vacancy's hops, then single points of the smaller cell in PET-OMat (55 atoms, at least 8 paths, minima and saddles relaxed again with 279 atoms): 16 min on 16 vCPUs (AMD EPYC).", "The learned potential PET-MAD, finite-difference Hessian to precondition DFT's steps, 6 runs (55 atoms): 32 to 47 s each on 4 vCPUs (AMD EPYC), summing to 4.0 min.", "r²SCAN single point, 17 runs (55 atoms, 63 k-points): 45 s to 4.2 min each on 16 vCPUs, summing to 31 min.", "Together these used 13 vCPU-hours."]}}